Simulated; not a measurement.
{"formula": "ZrZnIn", "space_group": "P6_3/mmc", "property": "relaxed structure and formation energy", "method": {"name": "r²SCAN", "program": "dft", "known_error": "On alloys and other crystals with few anions or none in our tests, it missed measured formation enthalpies by 0.05 eV per atom and volumes by 1.5% on average. Its competing phases and elements may have used any of our builds. Put on one zero, their energies agreed within 0.13 meV per atom in nine of ten, but about one magnetic run in fifty ended in another state."}, "notes": ["A learned potential took the relaxation's first steps, and DFT finished it. No distortion of lower symmetry was looked for, except any that an order of spins or orbitals brings, so the crystal may be unstable against one.", "The hull is built from a list of measured and predicted phases of these elements, in the same method. Most of those were relaxed by a learned potential and then loosely by DFT, which in a few left the potential's cell as it was.", "In our tests the cohesive energies of 22 transition metals missed by 0.4 eV per atom on average, and a compound carries its elements' errors in proportion.", "The states at the Fermi level are averaged over about 0.1 eV.", "The formation energy is relative to ω-Zr (lower in r²SCAN than its usual form), hcp Zn and tetragonal In."], "values": {"formation_energy_eV_per_atom": -0.361, "energy_above_hull_meV_per_atom": 29, "cohesive_energy_eV_per_atom": 3.55, "band_gap_eV": 0.0, "states_at_fermi_level_per_eV_per_atom": 0.33, "unenhanced_sommerfeld_coefficient_mJ_per_K2_per_mol_of_atoms": 0.78, "density_g_per_cm3": 7.73, "volume_Å3_per_atom": 19.43, "magnetic_order": "none", "dimensions_of_bonding": 3, "is_polar": false, "nearest_neighbours_Å": {"Zn–In": 2.62, "Zr–Zn": 3.09}, "neighbours": {"Zr": "6 Zn at 3.09 Å, 6 In at 3.09 Å and 2 Zr at 3.26 Å", "Zn": "5 In (3 at 2.62 and 2 at 3.26 Å) and 6 Zr at 3.09 Å", "In": "5 Zn (3 at 2.62 and 2 at 3.26 Å) and 6 Zr at 3.09 Å"}, "lowest_mixture_of_other_formulas": [{"formula": "Zr2In3", "space_group": "P4/m", "share_of_atoms": 0.37, "formation_energy_eV_per_atom": -0.42, "structure_is_from": "Alexandria"}, {"formula": "ZrZn2", "space_group": "Fd-3m", "share_of_atoms": 0.333, "formation_energy_eV_per_atom": -0.374, "structure_is_from": "the Materials Project"}, {"formula": "Zr2Zn3In3", "space_group": "Pmmm", "share_of_atoms": 0.296, "formation_energy_eV_per_atom": -0.371, "structure_is_by_analogy": true}], "energy_above_that_mixture_meV_per_atom": 29}, "structure": {"cell": {"a": 4.546, "c": 6.514}, "sites": [["Zr", "2a", 0, 0, 0], ["Zn", "2c", "1/3", "2/3", 0.25], ["In", "2d", "1/3", "2/3", 0.75]], "relaxed_in": "r²SCAN", "before_relaxation": {"source": "a calculated one from the Alexandria database", "space_group": "P6_3/mmc", "cell": {"a": 4.575, "c": 6.569}, "sites": [["Zr", "2a", 0, 0, 0], ["Zn", "2c", "1/3", "2/3", 0.25], ["In", "2d", "1/3", "2/3", 0.75]]}}, "notes_on_the_results": {"notes": ["Another structure of this formula, one from OQMD in space group Cmmm, lies 6 meV per atom below the crystal. That structure has a formation energy of −0.367 eV per atom and 19.6 Å³ per atom, and is listed with 6 atoms in its primitive cell. On its own mesh of k-points, that structure's gap is zero in r²SCAN.", "No lower state came from starting with parallel spins."]}, "run_times": {"relaxation_and_ground_state": ["The learned potential PET-MAD, first guess at the structure, which DFT may not use (6 atoms): 11 s on 4 vCPUs (AMD EPYC).", "r²SCAN single point, 5 runs (6 atoms): from 5 s to 29 s (both of those: 384 k-points, spin-polarised, light settings) on 4 vCPUs, summing to 77 s.", "r²SCAN relaxation (6 atoms, 384 k-points, 4 steps): 6 s on 4 vCPUs (AMD EPYC).", "r²SCAN relaxation (6 atoms, 968 k-points, 4 steps): 5 s on 16 vCPUs (AMD EPYC).", "r²SCAN single point with band energies (6 atoms, 486 k-points, bands at 174 k-points): 34 s on 4 vCPUs (Intel Xeon).", "Together these used 9.9 vCPU-minutes."]}}